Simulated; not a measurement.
{"formula": "Ca2Au3Al4Sn", "space_group": "P-4m2", "property": "optical response and colour of a metal", "method": {"name": "r²SCAN", "program": "dft", "known_error": "In our tests on 21 metals, its reflectance near 633 nm missed the measured one by 4 percentage points in the median, but by 19 to 28 in copper, TiN and AuAl₂, and in an earlier test by 38 in VN."}, "notes": ["The spectrum is that of independent particles, without local fields or spin–orbit coupling. The free electrons' damping isn't calculated, but taken as 0.1 eV. The transitions between bands are smeared by 0.1 eV, and their lifetimes, which would smooth peaks and dips, are left out.", "A reflectance is a flat surface's at normal incidence, and the colour is that of its mirror reflection in daylight. They and ε are means over polarisations. The film is free-standing and has that mean ε, and the sunlight is AM1.5G. The sphere is far smaller than the wavelength, and a value for a range is a mean over photon energy. The dip is the lowest clear local minimum from 390 to 750 nm, and its place is only rough.", "r²SCAN puts the filled d bands of Au too high, so any transitions from them begin too low, in a true metal by some tenths of an eV.", "The lowest plasmon is taken as the first energy at which ε₁ rises through zero with an ε₂ under 2, or under 5 if that zero is sharp. The strongest peak of energy loss can lie far higher. Over 8 eV ε₁ often grazes zero, so the plasmon can be many eV wide, and another zero could have counted. Its energy hasn't been tested against measurement."], "values": {"unscreened_plasma_energy_of_free_electrons_eV": 5.34, "least_unscreened_plasma_energy_over_polarisations_eV": 4.18, "polarisation_of_plasmon_and_onset": "across c", "lowest_plasmon_eV": 13.1, "interband_onset_eV": null, "reflectance_percent": {"450 nm": 53, "550 nm": 56, "633 nm": 55, "650 nm": 54}, "permittivity_at_633_nm": {"ε1": -2.4, "ε2": 19}, "dip_in_reflectance": {"wavelength_nm": 420, "reflectance_percent": 52}, "interband_ε2": {"0.5 eV": 92, "0.75 eV": 39, "1 eV": 28, "1.25 eV": 19, "1.5 eV": 13, "2 eV": 19, "3 eV": 13, "5 eV": 4.6}, "plasmonic_quality_−ε1/ε2_at_633_nm": 0.13, "colour_CIELAB": {"L*": 79, "a*": 1, "b*": 3, "C*": 3}, "sunlight_absorbed_by_an_opaque_piece_percent": 36, "daylight_through_a_10_nm_film_percent": 27, "width_of_hyperbolic_range_eV": 0.0, "absorption_of_a_small_sphere_in_water_um2_per_um3": {"400 to 700 nm": 18, "700 to 1350 nm": 6.5}, "mean_interband_ε2_from_800_to_2500_nm": 33}, "structure": {"cell": {"a": 4.359, "c": 10.977}, "sites": [["Ca", "2g", 0, 0.5, 0.2582], ["Au", "1a", 0, 0, 0], ["Au", "2g", 0, 0.5, 0.6269], ["Al", "1c", 0.5, 0.5, 0.5], ["Al", "1d", 0, 0, 0.5], ["Al", "2g", 0, 0.5, 0.8516], ["Sn", "1b", 0.5, 0.5, 0]], "relaxed_in": "r²SCAN", "starting_structure": "a calculated one from the Alexandria database"}, "ground_state": {"method": "r²SCAN", "program": "dft", "energy_above_hull_meV_per_atom": 58, "magnetic_order": "none"}, "notes_on_the_results": {"notes": ["The free electrons' plasma energy is 5.34 eV (5.8 across c and 4.2 along c). The plasmon is given for light polarised across c, where the crystal conducts best. With the transitions between bands, the lowest plasmon lies at 13.10 eV, where that polarisation's ε₁ rises through zero and ε₂, with the free electrons' part, is 0.87.", "Up to 8 eV, the mean ε₂ of the transitions between bands has a local peak of 19 at 2.0 eV. For light polarised across c, the ε₂ of the transitions between bands is already over 1 at 0.3 eV, the lowest energy that is looked at, so no onset is given. A clear window, in which it stays under 1 just above the plasmon, is looked for only where the plasmon lies under 5 eV.", "At 633 nm, depending on the polarisation, it reflects 58% across c and 49% along c, a contrast of 9 points.", "The absorption of a small sphere of it in water has no strong, clear peak between 0.5 and 5 eV, but rises to 111 μm² per μm³ by 5 eV. The sphere's plasmon needs ε₁ near −3.5 and a small ε₂."]}, "run_times": {"this_property": ["r²SCAN single point with independent-particle optics (10 atoms, 294 k-points, 147-point k-mesh for the optics, 124 bands, k·p interpolation between the k-points): 82 s on 4 vCPUs (AMD EPYC)."]}}